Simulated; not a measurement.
{"formula": "Rh2GeSb", "space_group": "Pmc2_1", "property": "orbital make-up of the electronic states", "method": {"name": "r²SCAN, with Löwdin's projections of the states", "program": "our DFT code", "known_error": "In our tests on 61 crystals, our DFT code and VASP agreed within 0.05 eV on a centre and 1 point on a share nine times in ten, but another choice of orbitals often changes a share by 10 to 60% of itself, and typically moves a centre by 0.1 eV, or by 0.3 for an early metal's d and 0.7 for a metal's p."}, "notes": ["Our DFT code projects the states on free atoms' orbitals, made orthogonal by Löwdin's method, and our own script averages over energy, so counts and shares are approximate.", "A shell's centre is the mean energy of the middle 80% of its filled states, over all its element's atoms, and its marks are the means around their 10% and 90% points. Its count includes its share of the bonds, so a formally empty shell has one too.", "Energies are from the Fermi level, and states are counted down to −12 eV, or −17 for Ge 4s, Ge 4p, Sb 5s and Sb 5p. A shell may have gaps between its marks, so its centre is a mean and needn't be a level. Weight in a distant band can pull a mark far out, and the centre too.", "Densities of states are of both spins, and are converged to about 5%, except beside narrow peaks and in dips. Those at the Fermi level are averaged over about 0.1 eV, so beside a steep edge they take in its tail.", "The rest of the states lies in shells that aren't named, such as most elements' outer s, or in no orbital, as between the atoms. Most metals' empty p shells aren't projected on, so their neighbours' counts and shares take in part of that weight.", "These states are calculated without spin–orbit coupling, which would split Sb 5p."], "structure": {"cell": {"a": 3.705, "b": 6.448, "c": 5.701}, "sites": [["Rh", "2a", 0, 0.0697, 0], ["Rh", "2b", 0.5, 0.4627, 0.0103], ["Ge", "2a", 0, 0.3474, 0.7163], ["Sb", "2b", 0.5, 0.1655, 0.3215]], "relaxed_in": "r²SCAN", "starting_structure": "a calculated one from the Open Quantum Materials Database"}, "values": {"filled_shells": {"Rh 4d": {"electrons_per_atom": 8.4, "centre_eV": -2.88, "lower_mark_eV": -5.2, "upper_mark_eV": -1.2}, "Ge 4s": {"electrons_per_atom": 1.5, "centre_eV": -8.96, "lower_mark_eV": -10.6, "upper_mark_eV": -4.1}, "Ge 4p": {"electrons_per_atom": 2.6, "centre_eV": -3.75, "lower_mark_eV": -6.9, "upper_mark_eV": -1.1}, "Sb 5s": {"electrons_per_atom": 1.5, "centre_eV": -10.27, "lower_mark_eV": -11.8, "upper_mark_eV": -5.4}, "Sb 5p": {"electrons_per_atom": 3.1, "centre_eV": -4.19, "lower_mark_eV": -6.8, "upper_mark_eV": -1.2}}, "states_at_the_fermi_level_per_eV_per_atom": 0.15, "mean_states_per_eV_per_atom_in_ranges_from_the_fermi_level": {"−1.5 to 0 eV": 0.59, "−0.3 to 0 eV": 0.16, "0 to 0.3 eV": 0.19, "0 to 1.5 eV": 0.34}, "shares_at_the_fermi_level_percent": {"Rh 4d": 51, "Ge 4p": 19, "Sb 5p": 17, "Ge 4s": 4, "Sb 5s": 3, "the rest": 5}, "states_at_the_fermi_level_per_eV_per_atom_of_its_element": {"Rh 4d": 0.15, "Ge 4s": 0.023, "Ge 4p": 0.11, "Sb 5s": 0.019, "Sb 5p": 0.1}}, "ground_state": {"method": "r²SCAN", "program": "our DFT code", "energy_above_hull_meV_per_atom": 15, "magnetic_order": "none"}, "notes_on_the_results": {"notes": ["Within 1.5 eV of the Fermi level the density of states, per eV and atom and averaged over about 0.1 eV, is highest (1.61) at the lower end of that range. Within 1.5 eV of the Fermi level it is lowest (0.15) at the Fermi level.", "The remaining notes are on the crystal's structure and ground state.", "The crystal lies 15 meV per atom above another structure of this formula, one built by analogy with a form of Rh₂GeP, in space group P2_1/c."]}, "run_times": {"this_property": ["Our DFT code, r²SCAN single point with density of states (8 atoms, 360 k-points, 2,160-point k-mesh for the density of states): 51 s on 16 vCPUs (AMD EPYC)."]}}